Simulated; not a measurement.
{"formula": "Mg5Rh2AgBi2", "space_group": "P4/mbm", "property": "Bader charges", "method": {"name": "r²SCAN, with Bader's analysis of the density", "program": "our DFT code", "known_error": "In our tests on over 100 crystals, our DFT code's and VASP's mean charges of an element differed by 0.01 e in the median, and by about 0.3 e at most, in perchlorates, where our DFT code's match a calculation with all the electrons."}, "notes": ["A Bader charge is not an oxidation state: in a salt it's usually smaller, and in an alloy it also counts how the atoms share the space.", "Our own script averages the atoms' charges, and gives any maximum of the density on a bond between two like atoms of a non-metal or metalloid to those atoms.", "Electrons between the atoms, as in an electride, count as an atom's unless the density has a maximum there.", "The values leave out spin–orbit coupling."], "structure": {"cell": {"a": 11.165, "c": 3.274}, "sites": [["Mg", "2c", 0, 0.5, 0.5], ["Mg", "8j", 0.0465, 0.2085, 0.5], ["Rh", "4g", 0.369, 0.869, 0], ["Ag", "2a", 0, 0, 0], ["Bi", "4g", 0.1888, 0.6888, 0]], "relaxed_in": "r²SCAN", "starting_structure": "a calculated one from the Alexandria database"}, "values": {"mean_charges_e": {"Mg": 1.51, "Rh": -2.24, "Ag": -1.87, "Bi": -0.6}, "mean_basin_volumes_Å3": {"Mg": 7.0, "Rh": 31.9, "Ag": 36.3, "Bi": 34.5}}, "ground_state": {"method": "r²SCAN", "program": "our DFT code", "energy_above_hull_meV_per_atom": 173, "magnetic_order": "none"}, "run_times": {"this_property": ["Our DFT code, r²SCAN single point with Bader charges (20 atoms, 256 k-points): 30 s on 16 vCPUs (Intel Xeon)."]}}